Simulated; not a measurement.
{"formula": "Sr8Pt2In", "space_group": "C2/m", "property": "plasma frequency and Fermi velocity", "method": {"name": "r²SCAN", "program": "The DFT code and BoltzTraP2 26.3.1", "known_error": "In our tests on 28 metals, its plasma frequencies missed the measured ones by 13% in the median and were mostly too high, most of all in the magnets Fe and FeSn, at 1.7 and 2.6 times the measured."}, "notes": ["BoltzTraP2 interpolated the bands from 3274 irreducible k-points. The sums over the Fermi surface are at 300 K, without spin–orbit coupling. The plasma frequency is Drude's, unscreened. All electrons are taken to have one mean free path λ, which isn't calculated. Correlations that make electrons heavier are left out."], "structure": {"cell": {"a": 9.785, "b": 14.255, "c": 6.092, "beta": 102.79}, "sites": [["Sr", "4g", 0, 0.2464, 0], ["Sr", "4i", 0.3767, 0, 0.2069], ["Sr", "8j", 0.193, 0.1344, 0.5816], ["Pt", "4h", 0, 0.3139, 0.5], ["In", "2a", 0, 0, 0]], "relaxed_in": "r²SCAN", "starting_structure": "a calculated one from the Alexandria database"}, "values": {"plasma_frequency_eV": 2.1, "rms_fermi_velocity_1e5_m_per_s": 2.79, "resistivity_times_mean_free_path_1e-16_ohm_m2": 33.9, "lowest_plasma_frequency_eV": 1.92, "highest_plasma_frequency_eV": 2.18, "resistivity_times_mean_free_path_along_best_axis_1e-16_ohm_m2": 31.5, "resistivity_times_mean_free_path_along_worst_axis_1e-16_ohm_m2": 40.3}, "ground_state": {"method": "r²SCAN", "program": "dft", "energy_above_hull_meV_per_atom": 87, "magnetic_order": "none"}, "notes_on_the_results": {"notes": ["The plasma frequency is 1.92 eV at 9° from the normal to the ab plane and 2.18 across that direction, with a root mean square of 2.10. On their own k-mesh, these sums have 0.82 states per eV and atom at the Fermi level.", "The resistivity times λ is 40.3 × 10⁻¹⁶ Ω m² at 11° from the normal to the ab plane and 31.5 across that direction, with a harmonic mean of 33.9."]}, "run_times": {"this_property": ["r²SCAN single point with band energies, 10 runs (11 atoms, 128 k-points): from 15 s (bands at 63 k-points) to 69 s (bands at 1,637 k-points) on 16 vCPUs, summing to 5.8 min.", "BoltzTraP2, band interpolation and Boltzmann transport, 4 runs (11 atoms, 7 bands): from 2 s (160 irreducible k-points) to 6 s (1,144 irreducible k-points) on 4 vCPUs (AMD EPYC), summing to 14 s.", "BoltzTraP2, band interpolation and Boltzmann transport (11 atoms, 7 bands, 3,274 irreducible k-points): 33 s on 32 vCPUs (Intel Xeon).", "Together these used 1.9 vCPU-hours."]}}